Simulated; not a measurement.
{"formula": "VMoFe2", "space_group": "P4/mmm", "property": "relaxed structure and formation energy", "method": {"name": "r²SCAN", "program": "dft", "known_error": "On magnetic metals in our tests, it missed measured formation enthalpies by 0.08 eV per atom and volumes by 2% on average. Its competing phases and elements may have used any of our builds. Put on one zero, their energies agreed within 0.13 meV per atom in nine of ten, but about one magnetic run in fifty ended in another state."}, "notes": ["A learned potential took the relaxation's first steps, and DFT finished it. No distortion of lower symmetry was looked for, except any that an order of spins or orbitals brings, so the crystal may be unstable against one.", "The hull is built from a list of measured and predicted phases of these elements, in the same method. Most of those were relaxed by a learned potential and then loosely by DFT, which in a few left the potential's cell as it was.", "In our tests the cohesive energies of 22 transition metals missed by 0.4 eV per atom on average, and a compound carries its elements' errors in proportion.", "The states at the Fermi level are averaged over about 0.1 eV.", "The formation energy is relative to bcc V, bcc Mo and ferromagnetic bcc Fe.", "Our list of phases has no other structure of this formula, so none was compared.", "r²SCAN puts the magnetic metals Cr, Fe and Co too low in energy beside many of their compounds, so one that has been made can seem unstable, most of all where that element is among its competing phases. In our tests, the formation energies of CoSb, Co₂P, Zr₂Co, HfCo₂, FeGe, FeSi and Cr₃Si lay about 0.1 to 0.2 eV per atom above measured ones, but those of Pt's alloys with Cr or Fe (CrPt₃, FePt, FePt₃ and Fe₃Pt) lay about as far below.", "r²SCAN can give a metal moments that are too large, or that the real one lacks, and can choose the wrong order."], "structure": {"cell": {"a": 2.97, "c": 5.996}, "sites": [["V", "1a", 0, 0, 0], ["Mo", "1b", 0, 0, 0.5], ["Fe", "2h", 0.5, 0.5, 0.236]], "relaxed_in": "r²SCAN", "before_relaxation": {"source": "a calculated one from the Alexandria database", "space_group": "P4/mmm", "cell": {"a": 2.773, "c": 6.442}, "sites": [["V", "1a", 0, 0, 0], ["Mo", "1b", 0, 0, 0.5], ["Fe", "2h", 0.5, 0.5, 0.2163]]}}, "values": {"formation_energy_eV_per_atom": 0.074, "energy_above_hull_meV_per_atom": 186, "cohesive_energy_eV_per_atom": 4.83, "band_gap_eV": 0.0, "states_at_fermi_level_per_eV_per_atom": 0.63, "unenhanced_sommerfeld_coefficient_mJ_per_K2_per_mol_of_atoms": 1.47, "density_g_per_cm3": 8.12, "volume_Å3_per_atom": 13.22, "magnetic_order": "ferrimagnetic", "kind_of_order_is_decided_in_this_method": true, "net_moment_μB_per_formula_unit": 3.29, "dimensions_of_bonding": 3, "is_polar": false, "nearest_neighbours_Å": {"V–Fe": 2.53, "Mo–Fe": 2.63}, "neighbours": {"V": "8 Fe at 2.53 Å, 4 V at 2.97 Å and 2 Mo at 3.00 Å", "Mo": "8 Fe at 2.63 Å, 4 Mo at 2.97 Å and 2 V at 3.00 Å", "Fe": "4 V at 2.53 Å, 4 Mo at 2.63 Å and 5 Fe (1 at 2.83 and 4 at 2.97 Å)"}, "lowest_mixture_of_other_formulas": [{"formula": "VFe3", "space_group": "Immm", "share_of_atoms": 0.667, "formation_energy_eV_per_atom": -0.115, "structure_is_from": "our own calculations"}, {"formula": "V2Mo7", "space_group": "P-3m1", "share_of_atoms": 0.25, "formation_energy_eV_per_atom": -0.098, "structure_is_by_analogy": true}, {"formula": "VMo2", "space_group": "I4/mmm", "share_of_atoms": 0.083, "formation_energy_eV_per_atom": -0.131, "structure_is_from": "Alexandria"}], "energy_above_that_mixture_meV_per_atom": 186}, "run_times": {"relaxation_and_ground_state": ["The learned potential PET-OMat, first guess at the structure, which DFT may not use (4 atoms): 11 s on 4 vCPUs (AMD EPYC).", "r²SCAN single point, 2 runs (4 atoms, spin-polarised): 7 s (192 k-points) and 10 s (864 k-points, light settings) on 4 vCPUs (AMD EPYC).", "r²SCAN relaxation, 2 runs (4 atoms, spin-polarised): 13 s (768 k-points, 8 steps) and 21 s (726 k-points, 4 steps) on 4 vCPUs.", "r²SCAN relaxation, 2 runs (spin-polarised): 10 s (4 atoms, 3,872 k-points, 5 steps) and 13 s (8 atoms, 400 k-points, 7 steps) on 16 vCPUs (AMD EPYC).", "r²SCAN single point, 17 runs (light settings): from 4 s (4 atoms, 800 k-points) to 55 s (8 atoms, 400 k-points, spin-polarised) on 4 vCPUs, summing to 5.6 min.", "r²SCAN single point, 3 runs (8 atoms, spin-polarised): from 7 s (400 k-points, light settings) to 10 s (864 k-points) on 16 vCPUs (AMD EPYC), summing to 26 s.", "r²SCAN single point with band energies (4 atoms, 3,872 k-points, bands at 364 k-points, spin-polarised): 8 s on 16 vCPUs (AMD EPYC).", "Together these used 42 vCPU-minutes."]}}